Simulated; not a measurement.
{"formula": "C16H13ClN2O3", "space_group": "Cc", "property": "band gap", "method": {"name": "HSE06, without phonons or spin–orbit coupling, but for the values that name the coupling", "program": "dft", "known_error": ""}, "notes": ["HSE06's band edges were sought on its k-mesh, at points where the ground state's bands lie at or near their edges, and where its own levels pointed to a narrower gap. So a place that symmetry doesn't fix is usually taken from those bands, and is only rough.", "Coordinates of k are in the reciprocal axes of the conventional cell."], "structure": {"cell": {"a": 24.355, "b": 4.607, "c": 12.33, "beta": 99.74}, "sites": [["C", "4a", 0, 0.0107, 0], ["C", "4a", 0.0362, 0.1473, 0.4509], ["C", "4a", 0.0465, 0.2518, 0.6319], ["C", "4a", 0.065, 0.3798, 0.7329], ["C", "4a", 0.0678, 0.3179, 0.5357], ["C", "4a", 0.108, 0.4209, 0.236], ["C", "4a", 0.1113, 0.4811, 0.0416], ["C", "4a", 0.1311, 0.3539, 0.1423], ["C", "4a", 0.2505, 0.1389, 0.4167], ["C", "4a", 0.2561, 0.2241, 0.526], ["C", "4a", 0.2845, 0.2533, 0.3473], ["C", "4a", 0.2963, 0.4288, 0.5654], ["C", "4a", 0.3234, 0.4631, 0.3866], ["C", "4a", 0.3298, 0.4456, 0.9965], ["C", "4a", 0.3698, 0.2225, 0.04], ["C", "4a", 0.4605, 0.2696, 0.451], ["H", "4a", 0.0394, 0.1389, 0.3647], ["H", "4a", 0.0459, 0.3306, 0.8038], ["H", "4a", 0.1242, 0.3111, 0.3124], ["H", "4a", 0.1289, 0.4235, 0.9695], ["H", "4a", 0.1644, 0.1957, 0.1492], ["H", "4a", 0.2293, 0.1328, 0.579], ["H", "4a", 0.28, 0.1762, 0.2632], ["H", "4a", 0.3019, 0.5084, 0.1512], ["H", "4a", 0.3497, 0.4425, 0.8331], ["H", "4a", 0.3737, 0.1672, 0.1272], ["H", "4a", 0.4278, 0.1075, 0.7849], ["H", "4a", 0.436, 0.4372, 0.7662], ["H", "4a", 0.436, 0.1761, 0.6025], ["O", "4a", 0.0053, 0.0491, 0.6103], ["O", "4a", 0.4196, 0.2621, 0.73], ["O", "4a", 0.4538, 0.2282, 0.3498], ["N", "4a", 0.3982, 0.0933, 0.9754], ["N", "4a", 0.4342, 0.1161, 0.5202], ["Cl", "4a", 0.2007, 0.1164, 0.8645]], "relaxed_in": "r²SCAN+rVV10", "starting_structure": "a measured one from the Crystallography Open Database"}, "values": {"band_gap_eV": 3.21, "gap_type": "indirect", "valence_top_at": "near k = (0, 0.37, 0)", "conduction_bottom_at": "zone-boundary point k = (1, 0, 0)", "least_direct_gap_eV": 3.34, "least_direct_gap_at": "near k = (0, 0.37, 0)", "band_gap_with_spin_orbit_eV": 3.21}, "ground_state": {"method": "r²SCAN+rVV10", "program": "dft", "energy_above_hull_meV_per_atom": 273, "band_gap_eV": 2.53, "magnetic_order": "none"}, "notes_on_the_results": {"notes": ["Spin–orbit coupling doesn't change the gap in r²SCAN on this structure, and so is taken not to change HSE06's."]}, "run_times": {"this_property": ["HSE06 single point with band energies (70 atoms, 25 k-points, bands at 7 k-points): 69 s on 32 vCPUs (Intel Xeon).", "r²SCAN single point, 2 runs (70 atoms): 18 s (25 k-points) and 27 s (60 k-points) on 16 vCPUs (Intel Xeon).", "r²SCAN single point with band energies, 4 runs (70 atoms, 25 k-points): from 23 s (bands at 11 k-points) to 55 s (bands at 39 k-points) on 16 vCPUs (Intel Xeon), summing to 2.5 min.", "r²SCAN+SOC single point with band energies (70 atoms, 25 k-points, with a search for the band edges over many further k-points): 4.3 min on 16 vCPUs (Intel Xeon).", "Together these used 2.6 vCPU-hours.", "Of these, the runs added for a study of the band edges with spin–orbit coupling (methods run: r²SCAN, r²SCAN+SOC) used 2.0 vCPU-hours.", "A calculation may also rest on runs that weren't added for it."]}}